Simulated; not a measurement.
{"title": "A matched pair for the selective deposition of Ru: Ru(cymene)(chd), with no inhibitor, on Ru(0001) and on TiO₂", "precursor": "Ru(cymene)(chd) [(1,3-cyclohexadiene)(p-cymene)ruthenium]", "co-reactant": "H₂ [hydrogen]", "series": ["Selective deposition: each precursor, with no inhibitor, on two surfaces. The first is bare Ru(0001), and the second is amorphous TiO₂ with 4.1 OH per nm²", "Selective deposition: Ru(cymene)(chd) [(1,3-cyclohexadiene)(p-cymene)ruthenium], with no inhibitor, on two surfaces. The first is bare Ru(0001), and the second is each member in turn"], "method": "Plane-wave PAW DFT, on periodic slabs. Learned potentials quenched any glass and proposed the poses and paths, and r²SCAN+rVV10 refined the lowest, so it gives the structures, bond lengths and charges. The other functionals' energies are single points on those structures, with hybrids only where the slab has a gap. A lower pose or path may exist, and only a few sorts of first reaction were searched.", "known_errors": "Such calculations failed our test of whether they predict a measured selectivity. A kinetic rule, which we fixed beforehand, turned their energies into a call of growth on one surface, on the other, or with no selectivity. It was right for 22 of 50 published cases (44%), where always saying “no selectivity” is right for 25. Of the 25 selective cases it got 6 and had 3 backwards, and it called 9 of the other 25 selective. Where all the functionals agreed it was right for 19 of 38. On 24 further cases it got 11, as does that same guess. This tests the slabs, the energies and that rule together, and says nothing of any one energy's accuracy. The simpler comparisons of rates that are given here weren't tested themselves, and neither they nor the methods' agreement should be read as a forecast of whether or where a film grows. Each surface is one small, ideal patch, which is taken to stay as it is. A rate is that of the most reactive site that was found, however scarce, so a face with few such sites can seem as reactive as one with many. Steps, grain boundaries, dirt, later reactions, the precursor's decomposition in the gas and the growth of nuclei are left out, so a ratio of first steps' rates isn't a film's selectivity. This method's transition states missed our check against measurements: r²SCAN+rVV10 put 18 of 19, mostly of small molecules on silicon and metals, lower against the gas than experiments do, and was off by 0.38 eV on average (76% of their mean size, or 3.7 decades in a rate at 250 °C), and rev-vdW-DF2 by 0.30 eV (59%). A second check judged r²SCAN+rVV10's mean errors by pass marks that we fixed beforehand. Its measurements are mostly of small molecules, and its desorptions mostly of weakly bound ones, near 200 K. The 55 free-energy barriers to desorption from metals were 22% off, mostly too high, which passes, but is no better than guessing one value for all (rev-vdW-DF2 was 30% off, mostly too low, and misses). Without Au and Ag r²SCAN+rVV10's error is 32%, which would miss. The 31 on bare oxides and graphite were 18% off, which passes (rev-vdW-DF2 was 29% off, and misses). The 20 prefactors of desorption were 1.5 decades off, mostly too high, which only just passes, but is no better than guessing one value for all. The 16 free-energy barriers to a first reaction on metals were 26% off, mostly too low, which misses (rev-vdW-DF2 was 26% off, mostly too low, and misses). The 14 free-energy barriers to a layer's decomposition on metals were 51% off, mostly too high, which misses, and is no better than guessing one value for all (rev-vdW-DF2 was 50% off, and misses). The worst was four times too high, in a perfect layer that left its fragments no free site, and 3 more layers gave no value. The 10 chances that a precursor reacts at a collision were 4.2 decades off, too high in 8, which misses, and is no better than guessing one value for all (rev-vdW-DF2 was 4.0 decades off, too high in 8, and misses). About half of those references are our estimates from the dose that saturates a face, whereas the calculation is for its best site. The 12 chances that H₂ or CH₄ reacts at a collision with a metal were 1.6 decades off, too high in 12, which passes (rev-vdW-DF2 was 1.0 decades off, too high in 10, and passes). The 43 full layers' densities were 27% off, which misses. On metals the outcome was right for 42 of 43 molecules that react on heating, and 18 of 27 that leave whole, which misses. Another 5 of its slowest cases hadn't ended. No rate was checked for a precursor of Mo, Ru or Hf, on a native oxide, or for any precursor on a layer.", "definitions": "Energies are electronic ones, in eV, with no zero-point term. A binding energy, a top and a reaction energy count from the surface and the molecule apart, and are negative where they lie lower. A reaction's top is its highest saddle, or what stands in for one, and its products may lie higher still. Its barrier is that top above the whole molecule's bound state, as it's given. No barrier was searched between that state and the gas or a path's start, so the desorption barrier is taken as the binding's size. A reaction's values are those of the site where its path was followed, and its product may lie lower at another. A table of the fastest reaction's rates takes each method's own fastest at each temperature. A star marks what is bound to the surface, and ·H a molecule or ligand that has taken up a hydrogen.", "rates": {"about": "Rates are by transition-state theory, from each named method's energies on r²SCAN+rVV10's structures, with a value for each temperature. The spread is the range of the methods' logarithms. rev-vdW-DF2 and optB88-vdW are close kin, so their agreement shows little. Gases are ideal, with their translation, rigid rotation, symmetry number and spin. Calculated vibrations are r²SCAN+rVV10's harmonic ones, of the whole molecule and of the surface's light atoms that it engages. A small imaginary one counts as real, and any under 50 cm⁻¹ is raised to that. Estimated vibrations come from a rule of ours, which turns a gas's rigid motions into soft vibrations and is fitted to calculated ones, so their prefactors are only typical ones. On 919 calculated states, most of them outside that fit, it misses the free energy's thermal part by 12% on average (about 13-fold in a rate at 280 °C), and by far more with bulky ligands, so it's shifted to match a like calculated state where there is one. Every site is taken to cover 0.2 nm², to match the calculated one, to ignore its neighbours and to trap each molecule that strikes it while it's empty. Desorption follows from that by detailed balance. “At once” marks a constant over kT/h, about 10¹³ s⁻¹, where this theory fails and no spread is given. A reaction's rate is how fast an unreacted site is converted for good, if that were its only reaction. A product can fall back until its by-product leaves, or until a further step uses it up, which is assumed to take a second. Only the time that a site spends unreacted is counted, so a rate can exceed that step's. An H atom that splits off an arriving molecule on a metal is assumed not to return. The rate includes the wait for a molecule, so it can't exceed the collisions, and methods that all reach that limit may still differ on the barrier. Tunnelling, other conformers and a weakly bound molecule's free gliding are left out, so the spread isn't the whole error. These are single steps on an ideal face, and not rates of growth.", "celsius": [150, 250, 350], "pressures_Pa": {"precursor": 10, "co-reactant": 100}}, "surfaces": {"Ru(0001)": {"is": "bare Ru(0001)", "work_function_eV": {"r²SCAN+rVV10": 5.15}}, "TiO₂": {"is": "amorphous TiO₂ with 4.1 OH per nm²", "note": "This is one patch of 1.5 nm² of one glass, whose sites differ from each other and from other patches'. It has a hollow about 5 Å deep. In r²SCAN+rVV10 its three water molecules gain 1.35, 1.05 and 0.44 eV in turn, so the last is too weakly bound to stay even in moist air, and the second would probably desorb in a hot, dry reactor.", "slab's_band_edges_from_the_vacuum_eV": {"r²SCAN+rVV10": {"highest_filled": -7.82, "lowest_empty": -4.6}, "HSE06-D3(BJ)": {"highest_filled": -8.55, "lowest_empty": -4.15}}}}, "co_reactant_on_the_clean_surface": {"Ru(0001)": {"cell": "1.01 nm², 64 atoms before the gas, 3×3 k-points and 510 eV", "doubts": ["Some of these results are doubtful; see the notes after them."], "whole_molecule": {"shortest_distances_Å": {"its H to the face's Ru": 1.7}, "its_most_stretched_bond": "H–H, by 28%", "bader_charge_of_the_bound_molecule_e": -0.07, "binding_energy_eV": {"r²SCAN+rVV10": -0.68, "rev-vdW-DF2": -0.51, "optB88-vdW": -0.43, "spread": "0.25 eV (37%)"}, "vibrations": "calculated", "desorption": {"log10_prefactor_per_second_at_250_C": 14.7, "log10_rate_constant_per_second": {"r²SCAN+rVV10": [7.1, 8.5, 9.5], "rev-vdW-DF2": [9.1, 10.2, 10.9], "optB88-vdW": [10.1, 11.0, 11.6], "spread": [3.0, 2.5, 2.1]}}}, "fastest_reaction_by_r²SCAN+rVV10_at_250_C": {"equation": "H₂ → H* + H*", "doubts": ["Some of these results are doubtful; see the notes after them."], "sort": "scission of its H–H bond", "lengths_at_its_top_Å": {"H–H, parting": 1.17}, "bader_charge_of_the_gas's_atoms_at_its_end_e": -0.56, "barrier_eV": {"r²SCAN+rVV10": 0.02, "rev-vdW-DF2": 0.03, "optB88-vdW": 0.04, "spread": "0.02 eV"}, "top_eV": {"r²SCAN+rVV10": -0.66, "rev-vdW-DF2": -0.48, "optB88-vdW": -0.38, "spread": "0.28 eV (42%)"}, "reaction_energy_eV": {"r²SCAN+rVV10": -1.38, "rev-vdW-DF2": -1.17, "optB88-vdW": -1.04, "spread": "0.34 eV (25%)"}, "vibrations": "calculated", "notes_on_the_results": {"doubts": ["By r²SCAN+rVV10 at 250 °C its H could return within a second, so its rate holds only if that H is carried off."]}}, "log10_rate_of_the_fastest_reaction_per_site_per_second": {"r²SCAN+rVV10": [6.3, 6.2, 6.2], "rev-vdW-DF2": [6.3, 6.2, 6.2], "optB88-vdW": [6.3, 6.2, 6.2], "spread": [0.0, 0.0, 0.0]}, "notes_on_the_results": {"doubts": ["The bound molecule has a bond far longer than in the gas (H–H, by 28%), so it's only loosely called whole."]}}}, "co_reactant_on_what_the_precursor_leaves_at_250_C": {"TiO₂": {"the_fragment": "It's the product of O–H* + Ru(cymene)(chd) → O–Ru(cymene)(chd·H)*. The fragment is taken as given. By r²SCAN+rVV10 at 250 °C and 10 Pa it forms at 10^4.1 s⁻¹ for each site, and falls back at 10^5.6 s⁻¹. ·H₂ marks a ligand that has taken up two hydrogens. An atom that is called the face's may be the fragment's.", "cell": "1.46 nm², 156 atoms before the gas, 1×1 k-points and 540 eV", "whole_molecule": {"shortest_distances_Å": {"its H to the face's O": 2.59}, "bader_charge_of_the_bound_molecule_e": 0.0, "binding_energy_eV": {"r²SCAN+rVV10": -0.09, "rev-vdW-DF2": -0.08, "optB88-vdW": -0.11, "HSE06-D3(BJ)": -0.11, "spread": "0.03 eV"}, "vibrations": "calculated", "desorption": {"log10_rate_constant_per_second": {"r²SCAN+rVV10": ["at once", "at once", 13.0], "rev-vdW-DF2": ["at once", "at once", 13.1], "optB88-vdW": [12.8, 12.8, 12.9], "HSE06-D3(BJ)": [12.8, 12.9, 12.9], "spread": [null, null, 0.2]}}}, "fastest_reaction_by_r²SCAN+rVV10_at_250_C": {"equation": "Ru(cymene)(chd·H)* + H₂ → RuH(cymene)* + chd·H₂", "doubts": ["Its top is the highest structure on the lowest way through all that DFT's search calculated, and may be no true saddle.", "Some of these results are doubtful; see the notes after them."], "sort": "transfer of its hydrogen to the fragment's chd·H", "lengths_at_its_top_Å": {"H–H, parting": 1.13, "H–C, forming": 1.53, "Ru–H, forming": 1.64}, "barrier_eV": {"r²SCAN+rVV10": 1.06, "rev-vdW-DF2": 1.12, "optB88-vdW": 1.14, "HSE06-D3(BJ)": 0.98, "spread": "0.16 eV (15%)"}, "top_eV": {"r²SCAN+rVV10": 0.98, "rev-vdW-DF2": 1.04, "optB88-vdW": 1.03, "HSE06-D3(BJ)": 0.87, "spread": "0.17 eV (17%)"}, "the_same_with_the_product_settled_to_a_lower_form_which_the_rates_do_not_use_eV": {"r²SCAN+rVV10": 1.13, "rev-vdW-DF2": 1.1, "optB88-vdW": 1.2, "HSE06-D3(BJ)": 1.03, "spread": "0.17 eV (15%)"}, "vibrations": "calculated", "log10_prefactor_per_second_at_250_C": 10.5, "notes_on_the_results": {"doubts": ["An approximate top stands in for its transition state, so its rate is rough."]}}, "log10_rate_of_the_fastest_reaction_per_site_per_second": {"r²SCAN+rVV10": [-8.7, -6.4, -4.8], "rev-vdW-DF2": [-9.5, -6.9, -5.1], "optB88-vdW": [-9.4, -6.9, -5.2], "HSE06-D3(BJ)": [-7.5, -5.4, -4.0], "spread": [2.0, 1.5, 1.2]}, "other_reactions": [{"equation": "Ru(cymene)(chd·H)* + H₂ → RuH(cymene)(chd·H)* + H*, with that H on an atom that held the fragment, and then RuC₁₆H₂₄ leaves to the gas", "doubts": ["Some of these results are doubtful; see the notes after them."], "r²SCAN+rVV10": {"top_eV": 1.11}, "notes_on_the_results": {"doubts": ["Its by-product was taken away and the rest relaxed. A short scan of any bond that held it met nothing harder than the reaction itself, but no saddle was searched for, so the rate is an upper limit."]}}, {"equation": "Ru(cymene)(chd·H)* + H₂ → Ru(chd·H)(H₂)* + cymene, with the co-reactant's H–H bond parted", "doubts": ["Its top is the highest structure on the lowest way through all that DFT's search calculated, and may be no true saddle."], "r²SCAN+rVV10": {"top_eV": 1.59}}]}}, "comparison": {"about": "These are calculated steps on ideal slabs, and no forecast of whether or where a film grows, even where the methods agree. A rule that we built on such steps called 22 of 50 published cases of selective deposition rightly (44%), where always saying “no selectivity” gets 25. What follows comes from the same states as the rates above. The precursor's uptake is how often an empty site gains it for at least a second. Where the bound molecule stays that long, every collision is assumed to count, less any that a calculated saddle before that state turns back. Otherwise it's the collisions times the chance of its likeliest reaction that leaves its central atom there. It has a range where a product can fall back or carry that atom off, or where the whole molecule, if it ignored its neighbours, would fill most sites but leaves within a second, as the further step that uses that state up takes a second or no time. Where r²SCAN+rVV10 has a by-product leave within that second, its calculated exit is the further step, and gives no range.", "log10_of_the_precursor's_uptake_on_Ru(0001)_over_that_on_TiO₂": {"r²SCAN+rVV10": [0.7, "0.0 to 4.4", "0.3 to 6.9"], "rev-vdW-DF2": ["0.0 to 3.5", "0.6 to 6.7", "1.5 to 8.9"], "optB88-vdW": [0.0, "0.0 to 1.8", "0.0 to 4.8"], "spread": [3.5, 4.9, 4.1]}, "at_250_C": "By r²SCAN+rVV10, on Ru(0001) the precursor binds by 3.4 eV and stays, and is assumed to be taken up at every collision, which is an upper limit, as any barrier on its way in is left out. On Ru(0001) its bound state already has a bond far longer than in the gas, and so is partly reacted. On TiO₂ the precursor is taken up by reacting (O–H* + Ru(cymene)(chd) → O–Ru(cymene)(chd·H)*), at about 10^0 s⁻¹, or at about 10^4 s⁻¹ if that product, which can fall back, is used up at once. On TiO₂ that reaction may have an easier way than the one that is given, so the rate may be too low. Its calculated uptake is left undecided between the two by all 3 methods. It's over 1 s⁻¹ on both by optB88-vdW."}}